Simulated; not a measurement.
{"formula": "Mg2FeTeO6", "space_group": "P1", "property": "phonon spectrum", "method": {"name": "harmonic phonons by finite displacements in r²SCAN+U", "program": "The DFT code for the forces and phonopy 4.13 for the interpolation, with our own scripts for the force constants and sums", "known_error": "In our tests of r²SCAN on magnetic insulators, mostly with a U, the highest optical frequency at Γ, without any longitudinal shift, was typically 1% from the measured one and at worst 35% (17 crystals), and the entropy, which lacks the spins' part, up to 22% too low (4)."}, "notes": ["The force constants are from frozen waves at 8 distinct wavevectors, on a superlattice that is at least 10 Å across.", "The LO–TO splitting is from Born charges and ε∞ found by perturbation theory with PBEsol+U, on the crystal as relaxed in PBEsol+U, with a U of 3.5 eV on Fe, so the longitudinal modes and the highest frequency are less sure than the rest.", "The optical frequencies at Γ are without the shift of the longitudinal modes.", "The sums over the modes are given whether or not the crystal survives to each temperature, and leave out anharmonicity, thermal expansion and the spins' part.", "An instability between the calculated wavevectors could be missed, as could a weak one to a uniform strain.", "The Debye temperature is that of a Debye spectrum with the same mean frequency, and can lie far from the usual one, which rests on the sound waves.", "The dispersion's lines are in the reciprocal axes of the conventional cell, and run from Γ up to the wave that doubles the primitive cell. A point with * is interpolated, which is least sure for the lowest branches, and can make a real mode imaginary. At ζ = 0 the longitudinal modes have their shift for that direction.", "Wavevectors q are in the reciprocal axes of the conventional cell.", "The values leave out spin–orbit coupling.", "The remaining notes are on the crystal's structure and ground state.", "In our tests on oxides, the gap in r²SCAN with a U missed measured ones by 0.5 eV on average, and was about as often too wide as too narrow.", "r²SCAN+U can choose the wrong magnetic order, or give one to a crystal that really has none."], "values": {"has_imaginary_modes": false, "highest_frequency_cm-1": 732, "optical_frequencies_at_gamma_cm-1": [159, 216, 221, 247, 258, 270, 291, 296, 303, 317, 326, 381, 395, 400, 406, 430, 438, 445, 505, 513, 525, 579, 588, 631, 651, 658, 691], "highest_longitudinal_frequency_at_gamma_cm-1": 731, "frequencies_at_zone_boundary_cm-1": {"q = (0, 0, 1/2)": [94, 103, 159, 165, 168, 182, 234, 266, 273, 312, 314, 331, 335, 345, 367, 384, 393, 412, 428, 437, 480, 506, 514, 567, 603, 607, 630, 648, 693, 732], "q = (0, 1/2, 1/2)": [114, 119, 135, 153, 182, 188, 232, 256, 272, 286, 312, 315, 336, 343, 352, 375, 397, 414, 418, 460, 472, 519, 525, 587, 596, 601, 629, 656, 701, 709], "q = (1/2, 0, 0)": [114, 119, 135, 152, 184, 187, 232, 250, 271, 285, 297, 323, 329, 351, 363, 382, 388, 408, 420, 456, 475, 515, 518, 572, 596, 611, 633, 652, 699, 721], "q = (0, 1/2, 0)": [114, 131, 158, 164, 174, 190, 211, 244, 264, 284, 292, 311, 337, 354, 367, 375, 384, 412, 434, 466, 476, 518, 531, 561, 589, 630, 644, 664, 684, 704], "q = (1/2, 1/2, 1/2)": [116, 134, 152, 159, 170, 195, 217, 240, 264, 284, 295, 312, 338, 349, 364, 373, 382, 411, 439, 474, 485, 520, 527, 570, 593, 621, 642, 659, 688, 707], "q = (1/2, 1/2, 0)": [117, 121, 135, 154, 185, 187, 232, 260, 271, 285, 304, 319, 334, 343, 356, 378, 385, 407, 414, 467, 475, 509, 524, 580, 593, 610, 625, 662, 697, 716], "q = (1/2, 0, 1/2)": [118, 125, 158, 163, 172, 194, 217, 240, 267, 285, 295, 306, 331, 354, 366, 379, 390, 408, 438, 463, 476, 520, 532, 567, 596, 621, 645, 653, 696, 699]}, "dispersion_cm-1": {"(ζ, 0, 0)": {"ζ = 0": [0, 0, 0, 161, 216, 230, 247, 260, 270, 291, 296, 306, 320, 333, 381, 397, 400, 406, 430, 441, 474, 506, 525, 568, 587, 598, 639, 652, 688, 729], "ζ = 1/4*": [66, 70, 132, 153, 197, 201, 235, 256, 271, 283, 299, 311, 335, 346, 371, 387, 395, 407, 422, 453, 473, 509, 525, 570, 592, 603, 636, 653, 693, 726], "ζ = 1/2": [114, 119, 135, 152, 184, 187, 232, 250, 271, 285, 297, 323, 329, 351, 363, 382, 388, 408, 420, 456, 475, 515, 518, 572, 596, 611, 633, 652, 699, 721]}, "(0, ζ, 0)": {"ζ = 0": [0, 0, 0, 164, 220, 223, 249, 259, 270, 292, 296, 311, 317, 338, 386, 396, 400, 406, 430, 445, 468, 512, 520, 566, 586, 593, 638, 653, 691, 723], "ζ = 1/4*": [75, 86, 133, 156, 187, 206, 225, 260, 269, 285, 299, 313, 333, 349, 369, 382, 393, 406, 433, 460, 469, 514, 526, 564, 587, 611, 636, 654, 696, 715], "ζ = 1/2": [114, 131, 158, 164, 174, 190, 211, 244, 264, 284, 292, 311, 337, 354, 367, 375, 384, 412, 434, 466, 476, 518, 531, 561, 589, 630, 644, 664, 684, 704]}, "(0, 0, ζ)": {"ζ = 0": [0, 0, 0, 177, 217, 221, 251, 262, 270, 292, 297, 317, 324, 356, 381, 395, 400, 406, 438, 444, 462, 507, 515, 559, 581, 589, 649, 658, 690, 716], "ζ = 1/4*": [62, 67, 120, 175, 184, 196, 245, 261, 271, 303, 308, 322, 334, 350, 376, 387, 395, 410, 434, 442, 472, 507, 515, 563, 589, 596, 642, 654, 692, 724], "ζ = 1/2": [94, 103, 159, 165, 168, 182, 234, 266, 273, 312, 314, 331, 335, 345, 367, 384, 393, 412, 428, 437, 480, 506, 514, 567, 603, 607, 630, 648, 693, 732]}}, "density_of_states": {"bin_width_cm-1": 40, "percent_of_modes": [0, 1, 4, 7, 8, 4, 7, 9, 8, 10, 6, 7, 4, 4, 6, 6, 4, 6, 1]}, "mean_frequency_cm-1": 388, "mean_frequency_by_element_cm-1": {"Mg": 326, "Fe": 199, "Te": 261, "O": 462}, "debye_temperature_of_the_mean_frequency_K": 745, "widest_gap_cm-1": 20, "branch_groups": [{"branches": 21, "range_cm-1": [0, 485], "kinetic_energy_percent": {"O": 47, "Mg": 26, "Fe": 14, "Te": 12}}, {"branches": 2, "range_cm-1": [505, 533], "kinetic_energy_percent": {"O": 82, "Mg": 13}}, {"branches": 5, "range_cm-1": [550, 666], "kinetic_energy_percent": {"O": 93}}, {"branches": 2, "range_cm-1": [684, 732], "kinetic_energy_percent": {"O": 91}}], "zero_point_energy_meV_per_atom": 72.2, "vibrational_free_energy_meV_per_atom": {"50 K": 72, "100 K": 71, "200 K": 65, "298 K": 51, "600 K": -25, "1000 K": -180}, "vibrational_entropy_J_per_K_mol_atoms": {"50 K": 0.6, "100 K": 3.0, "200 K": 9.8, "298 K": 16.3, "600 K": 31.0, "1000 K": 43.1}, "isochoric_heat_capacity_J_per_K_mol_atoms": {"50 K": 1.6, "100 K": 6.0, "200 K": 14.0, "298 K": 18.4, "600 K": 22.9, "1000 K": 24.2}, "isochoric_specific_heat_at_298_K_J_per_g_K": 0.561, "mean_on_site_force_constant_N_per_m": {"Mg": 169, "Fe": 156, "Te": 750, "O": 226}, "rms_displacement_along_one_axis_at_298_K_Å": {"Mg": 0.075, "Fe": 0.074, "Te": 0.054, "O": 0.074}, "rms_displacement_along_one_axis_at_0_K_Å": {"Mg": 0.05, "Fe": 0.042, "Te": 0.028, "O": 0.053}, "rms_displacement_by_axis_at_298_K_Å": {"Mg": {"a": 0.071, "b": 0.072, "c": 0.078}, "Fe": {"a": 0.07, "b": 0.07, "c": 0.079}, "Te": {"a": 0.052, "b": 0.053, "c": 0.056}, "O": {"a": 0.072, "b": 0.073, "c": 0.077}}}, "structure": {"cell": {"a": 5.156, "b": 5.18, "c": 5.507, "alpha": 117.1, "beta": 91.07, "gamma": 119.43}, "sites": [["Mg", "1a", 0, 0, 0], ["Mg", "1a", 0.4911, 0.9807, 0.4755], ["Fe", "1a", 0.2818, 0.5599, 0.8455], ["Te", "1a", 0.7951, 0.5859, 0.3857], ["O", "1a", 0.0569, 0.4746, 0.1795], ["O", "1a", 0.1736, 0.0466, 0.6515], ["O", "1a", 0.4223, 0.1193, 0.1815], ["O", "1a", 0.5995, 0.7678, 0.6544], ["O", "1a", 0.6901, 0.7505, 0.1725], ["O", "1a", 0.8855, 0.472, 0.6578]], "relaxed_in": "r²SCAN+U (U = 2.5 eV on Fe)", "starting_structure": "a calculated one from the Alexandria database"}, "ground_state": {"method": "r²SCAN+U", "program": "dft", "energy_above_hull_meV_per_atom": 61, "magnetic_order": "antiferromagnetic"}, "notes_on_the_results": {"notes": ["The zone's boundary is listed only where a wave doubles the cell. The softest mode there has 53% of its kinetic energy on Te, 30% on O and 14% on Mg.", "The forces are those of its calculated antiferromagnetic order at 0 K."]}, "run_times": {"this_property": ["r²SCAN+U single point, 280 runs (spin-polarised): from 25 s (20 atoms, 108 k-points) to 3.5 min (40 atoms, 54 k-points) on 16 vCPUs, summing to 6.2 h.", "PBEsol+U single point, 4 runs (20 atoms, spin-polarised): from 7 s (24 k-points, light settings) to 32 s (48 k-points) on 4 vCPUs (AMD EPYC), summing to 64 s.", "PBEsol+U single point (20 atoms, 192 k-points, spin-polarised): 27 s on 16 vCPUs (AMD EPYC).", "PBEsol+U search for the lowest filling of the orbitals, 2 runs (20 atoms, 12 k-points, spin-polarised, light settings): 6 to 9 s each on 4 vCPUs (AMD EPYC).", "PBEsol+U relaxation (20 atoms, 48 k-points, spin-polarised, 6 steps): 21 s on 16 vCPUs (AMD EPYC).", "PBEsol+U single point with band energies, 2 runs (20 atoms, 192 k-points, spin-polarised): 29 s (bands at 31 k-points) and 55 s (bands at 153 k-points) on 16 vCPUs (AMD EPYC).", "PBEsol+U DFPT permittivity and Born charges with their ground state (20 atoms, 108 k-points, 144-point k-mesh for the field's response in a reduced basis, spin-polarised): 6.6 min on 16 vCPUs (AMD EPYC).", "phonopy, phonon spectrum and thermal properties from given force constants (10 atoms): 7 s on 4 vCPUs (AMD EPYC).", "phonopy, phonon density of states from given force constants (10 atoms): 4 s on 4 vCPUs (AMD EPYC).", "phonopy, phonon dispersion from given force constants (10 atoms): 1 s on 4 vCPUs (AMD EPYC).", "Together these used 101 vCPU-hours."]}}